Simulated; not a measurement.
{"formula": "WCo2Ir", "space_group": "Ama2", "property": "orbital make-up of the electronic states", "method": {"name": "r²SCAN, with Löwdin's projections of the states", "program": "our DFT code", "known_error": "In our tests on 61 crystals, our DFT code and VASP agreed within 0.05 eV on a centre and 1 point on a share nine times in ten, but another choice of orbitals often changes a share by 10 to 60% of itself, and typically moves a centre by 0.1 eV, or by 0.3 for an early metal's d and 0.7 for a metal's p."}, "notes": ["Our DFT code projects the states on free atoms' orbitals, made orthogonal by Löwdin's method, and our own script averages over energy, so counts and shares are approximate.", "A shell's centre is the mean energy of the middle 80% of its filled states, over all its element's atoms, and its marks are the means around their 10% and 90% points. Its count includes its share of the bonds, so a formally empty shell has one too.", "Energies are from the Fermi level, and states are counted down to −12 eV, or −17 for W 5d. A shell may have gaps between its marks, so its centre is a mean and needn't be a level. Weight in a distant band can pull a mark far out, and the centre too.", "Densities of states are of both spins, and are converged to about 5%, except beside narrow peaks and in dips. Those at the Fermi level are averaged over about 0.1 eV, so beside a steep edge they take in its tail.", "The rest of the states lies in shells that aren't named, such as most elements' outer s, or in no orbital, as between the atoms. Most metals' empty p shells aren't projected on, so their neighbours' counts and shares take in part of that weight.", "These states are calculated without spin–orbit coupling, which would split Ir 5d and W 5d.", "The remaining notes are on the crystal's structure and ground state.", "r²SCAN puts the magnetic metals Cr, Fe and Co too low in energy beside many of their compounds, so one that has been made can seem unstable, most of all where that element is among its competing phases.", "r²SCAN can give a metal moments that are too large, or that the real one lacks, and can choose the wrong order."], "caution": "The crystal's structure or ground state is in some doubt; see the notes after the results.", "structure": {"cell": {"a": 4.243, "b": 9.183, "c": 5.214}, "sites": [["W", "4b", 0.25, 0.1688, 0], ["Co", "4b", 0.25, 0.1636, 0.4871], ["Co", "4b", 0.25, 0.4188, 0.7442], ["Ir", "4b", 0.25, 0.4132, 0.2357]], "relaxed_in": "r²SCAN", "starting_structure": "a calculated one from the Open Quantum Materials Database"}, "values": {"filled_shells": {"W 5d": {"electrons_per_atom": 5.0, "centre_eV": -3.6, "lower_mark_eV": -6.3, "upper_mark_eV": -1.1}, "Co 3d": {"electrons_per_atom": 7.8, "centre_eV": -2.33, "lower_mark_eV": -4.6, "upper_mark_eV": -0.8}, "Ir 5d": {"electrons_per_atom": 7.9, "centre_eV": -4.18, "lower_mark_eV": -6.4, "upper_mark_eV": -1.3}}, "states_at_the_fermi_level_per_eV_per_atom": 0.61, "mean_states_per_eV_per_atom_in_ranges_from_the_fermi_level": {"−1.5 to 0 eV": 1.11, "−0.3 to 0 eV": 0.54, "0 to 0.3 eV": 0.56, "0 to 1.5 eV": 0.82}, "shares_at_the_fermi_level_percent": {"Co 3d": 53, "Ir 5d": 18, "W 5d": 18, "the rest": 11}, "states_at_the_fermi_level_per_eV_per_atom_of_its_element": {"W 5d": 0.44, "Co 3d": 0.64, "Ir 5d": 0.45}}, "ground_state": {"method": "r²SCAN", "program": "our DFT code", "energy_above_hull_meV_per_atom": 85, "magnetic_order": "antiferromagnetic", "kind_of_order_is_decided_in_this_method": false}, "notes_on_the_results": {"notes": ["Within 1.5 eV of the Fermi level the density of states, per eV and atom and averaged over about 0.1 eV, is highest (1.69) at the lower end of that range. Within 1.5 eV of the Fermi level it is lowest (0.48) at +0.30 eV.", "The remaining notes are on the crystal's structure and ground state.", "Another structure of this formula, one from OQMD in space group Cmcm, lies 35 meV per atom below the crystal.", "The magnetic order is undecided, since the lowest states are too close to rank with confidence.", "In its magnetic order, a distortion strains the crystal by up to 0.3%, which is averaged out in the structure that is given."]}, "run_times": {"this_property": ["Our DFT code, r²SCAN single point with density of states (16 atoms, 252 k-points, 1,664-point k-mesh for the density of states, spin-polarised): 5.3 min on 16 vCPUs (Intel Xeon)."]}}